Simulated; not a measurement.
{"material": "C2/c Pd₅B₂(100) on P6/mmm TaB₂(0001)", "family": "joints between two conductors", "design": {"substrate": "TaB2", "film": "Pd5B2", "fit": 1}, "method": "One abrupt interface between two stoichiometric slabs in vacuum, at 0 K, with the film strained to the substrate. Indices are on the axes of each space group's standard setting. Each crystal was relaxed beforehand in r²SCAN+rVV10 in VASP. The learned potential PET-MAD ranked its faces and endings, and with D3 chose the arrangement, and but for magnetic metals and some other magnets set the film's thinning and inner displacements and each slab's far face, which DFT holds as they are. r²SCAN+rVV10 in our DFT code (PAW, 480 eV, dipole correction) relaxed up to 6 Å on each side of the interface, and the same atoms of each slab alone, for up to three pairs of endings. The values are those of the pair with the highest work of separation less the cost of its two cuts, which is the potential's less what the bare slabs gain in DFT.", "check_against_measurements": {"summary": "The works were compared with published values for 30 pairs. The 6 pairs of solid elements, whose values rest on estimated surface energies, were 0.27 J/m² off (root mean square), but the 24 of a metal on a carbide, nitride or boride, mostly measured as liquid drops and then raised by 28% (the median by which the solid metals' calculated surface energies exceed their liquids' measured surface tensions), were 1.3 J/m² too high on average, and their differences hardly beat predicting none (1.15 against 1.26 J/m²). The work functions of 41 faces, nearly all of elements, were 0.31 eV off, and 0.11 eV too low on average. Works between other compounds, and the distance, are unchecked. About a fifth of the library was added after this comparison: most of its magnets, ordered alloys and semimetals, every crystal of over 24 atoms, and those with Pr, Nd or a noble gas.", "properties": {"work of separation": {"bar": "missed, with an error in a change of 1.18 J/m², against a bar of 0.45 and 1.44 for predicting no change", "least_change_taken_as_resolved": "1.45 J/m²"}, "contact potential": {"bar": "missed, with an error in a change of 0.41 eV, against a bar of 0.30 and 0.82 for predicting no change", "least_change_taken_as_resolved": "0.45 eV"}}}, "warnings": ["Nothing tests whether the two crystals would react, or whether this interface could be grown. Other faces, endings or oxygen contents can give very different values."], "substrate": {"formula": "TaB2", "space_group": "P6/mmm", "lattice_lengths_A": [3.082, 3.082, 3.31], "face": "(0001)", "cells_in_the_ending": 1, "outer_planes_before_relaxing": "Ta, B₂ at 1.7 Å", "bare_work_function_eV": 4.9}, "film": {"formula": "Pd5B2", "space_group": "C2/c", "lattice_lengths_A": [12.818, 4.963, 5.477], "face": "(100)", "cells_in_the_ending": 1, "outer_planes_before_relaxing": "Pd₂B₂, Pd₂ at 1.5 Å, Pd₂ at 2.4 Å", "note": "The lattice lengths are the unstrained crystal's, and the bare levels the strained film's.", "bare_work_function_eV": 4.83}, "fit": "3 cells of Pd₅B₂(100) on 10 of TaB₂(0001), with [001] along [1-100], in 82.3 Å² and 204 atoms; the film is strained by +3.5% and −2.5% in the plane and −0.5% along its normal", "values": {"work_of_separation_J_per_m2": 4.56, "shortest_distance_across_A": 2.3, "contact_potential_eV": -0.07}, "standard_errors": {"work_of_separation_J_per_m2": 0.09, "contact_potential_eV": 0.17, "shortest_distance_across_A": 0.13}, "definitions": {"work_of_separation_J_per_m2": "The energy to part the interface into two relaxed slabs, with the film still strained.", "shortest_distance_across_A": "The shortest distance between an atom of the substrate and one of the film.", "contact_potential_eV": "The film's work function less the substrate's, on the bare faces that join.", "standard_errors": "Rough allowances for tied endings, a field in a slab, charge in r²SCAN's bands or a semimetal's gap on the k-mesh. They aren't statistical, and leave out the method's own error."}, "search": ["the learned potential PET-MAD, with D3's dispersion, relaxed 48 placings of 6 pairs of endings, and has a work of separation of 4.47 J/m² for this one", "TaB₂ ends, before relaxing and in one cell of its face, in Ta, B₂ at 1.7 Å", "Pd₅B₂ ends, before relaxing and in one cell of its face, in Pd₂B₂, Pd₂ at 1.5 Å, Pd₂ at 2.4 Å"], "other_endings": ["in the same DFT with Pd₅B₂ ending in Pd₂, Pd₂B₂ at 1.3 Å, Pd₂ at 2.7 Å, which ranks 0.17 J/m² behind: contact potential −0.41 eV and work of separation 4.38 J/m² (its joined cell's furthest atom, of Pd, moved 0.68 Å)", "in the same DFT with Pd₅B₂ ending in Pd₂, Pd₂B₂ at 1.4 Å, Pd₂ at 2.7 Å, which ranks 0.17 J/m² behind: contact potential −0.50 eV and work of separation 4.42 J/m² (its joined cell's furthest atom, of Pd, moved 1.17 Å; less sure, for a slab that may have changed form)", "another pair of endings ties with the first, in this ranking or in the potential's alone, so its values could have come first"], "bonding": "shortest distance across 2.30 Å (B–Ta, the film's atom first); contacts within 1.17 times their covalent radii and 0.7 Å of both atoms' shortest: B–Ta 20.7 per nm² at 2.30–2.96 Å, Pd–Ta 17.0 per nm² at 2.54–2.83 Å", "structure": {"cell_A": [[0.0, 5.338, 0.0], [-15.41, 0.0, 0.0], [0.0, 0.0, 38.4]], "symbols": "B B Ta B B Ta B B Ta B B Ta B B Ta B B Ta B B Ta B B Ta B B Ta B B Ta B B Ta B B Ta B B Ta B B Ta B B Ta B B Ta B B Ta B B Ta B B Ta B B Ta B B Ta B B Ta B B Ta B B Ta B B Ta B B Ta B B Ta B B Ta B B Ta B B Ta B B Ta B B Ta B B Ta B B Ta B B Ta B B Ta B B Ta B B Ta B B Ta B B Ta Pd Pd Pd Pd B B Pd Pd Pd Pd B B Pd Pd Pd Pd Pd Pd B B Pd Pd Pd Pd B B Pd Pd Pd Pd Pd Pd B B Pd Pd Pd Pd B B Pd Pd Pd Pd Pd Pd B B Pd Pd Pd Pd B B Pd Pd Pd Pd Pd Pd B B Pd Pd Pd Pd B B Pd Pd Pd Pd Pd Pd B B Pd Pd Pd Pd B B Pd Pd", "substrate_atoms": 120, "positions_from_the_learned_potential_A": [[-12.33, 1.78, 6.9], [-10.79, 0.89, 6.9], [-12.33, 5.34, 8.53], [-12.33, 1.78, 10.16], [-10.79, 0.89, 10.16], [-12.33, 0.0, 11.8], [-12.33, 1.78, 13.46], [-10.79, 0.89, 13.46], [-12.32, 5.33, 15.1], [-12.32, 1.76, 16.73], [-10.79, 0.89, 16.79], [-12.34, 0.01, 18.39], [-13.87, 4.45, 6.9], [-12.33, 3.56, 6.9], [-13.87, 2.67, 8.53], [-13.87, 4.45, 10.16], [-12.33, 3.56, 10.16], [-13.87, 2.67, 11.8], [-13.87, 4.45, 13.46], [-12.33, 3.56, 13.46], [-13.86, 2.66, 15.11], [-13.86, 4.43, 16.72], [-12.32, 3.56, 16.76], [-13.85, 2.62, 18.21], [-9.24, 1.78, 6.9], [-7.7, 0.89, 6.9], [-9.25, 5.34, 8.53], [-9.25, 1.78, 10.16], [-7.71, 0.89, 10.16], [-9.25, 0.0, 11.8], [-9.25, 1.78, 13.46], [-7.7, 0.89, 13.46], [-9.26, 0.01, 15.12], [-9.26, 1.8, 16.78], [-7.71, 0.91, 16.73], [-9.2, 5.34, 18.31], [-10.78, 4.45, 6.9], [-9.24, 3.56, 6.9], [-10.79, 2.67, 8.53], [-10.79, 4.45, 10.16], [-9.25, 3.56, 10.16], [-10.79, 2.67, 11.8], [-10.79, 4.45, 13.46], [-9.25, 3.56, 13.46], [-10.79, 2.67, 15.12], [-10.79, 4.46, 16.77], [-9.26, 3.56, 16.77], [-10.86, 2.7, 18.38], [-6.16, 1.78, 6.9], [-4.62, 0.89, 6.9], [-6.16, 5.34, 8.53], [-6.16, 1.78, 10.16], [-4.62, 0.89, 10.16], [-6.16, 0.0, 11.8], [-6.16, 1.78, 13.46], [-4.62, 0.89, 13.46], [-6.16, 0.01, 15.11], [-6.16, 1.79, 16.73], [-4.61, 0.9, 16.77], [-6.2, 0.03, 18.29], [-7.7, 4.45, 6.9], [-6.16, 3.56, 6.9], [-7.7, 2.67, 8.53], [-7.71, 4.45, 10.16], [-6.16, 3.56, 10.16], [-7.7, 2.67, 11.8], [-7.7, 4.45, 13.46], [-6.16, 3.56, 13.46], [-7.71, 2.68, 15.11], [-7.71, 4.46, 16.73], [-6.16, 3.58, 16.73], [-7.66, 2.7, 18.29], [-3.08, 1.78, 6.9], [-1.54, 0.89, 6.9], [-3.08, 5.34, 8.53], [-3.08, 1.78, 10.16], [-1.54, 0.89, 10.16], [-3.08, 0.0, 11.8], [-3.08, 1.78, 13.46], [-1.54, 0.89, 13.46], [-3.08, 0.0, 15.12], [-3.08, 1.79, 16.77], [-1.55, 0.89, 16.76], [-3.01, 0.03, 18.38], [-4.62, 4.45, 6.9], [-3.08, 3.56, 6.9], [-4.62, 2.67, 8.53], [-4.62, 4.45, 10.16], [-3.08, 3.56, 10.16], [-4.62, 2.67, 11.8], [-4.62, 4.45, 13.46], [-3.08, 3.56, 13.46], [-4.61, 2.68, 15.12], [-4.61, 4.47, 16.79], [-3.08, 3.56, 16.79], [-4.67, 2.67, 18.3], [-15.41, 1.78, 6.9], [-13.87, 0.89, 6.9], [-15.41, 5.34, 8.53], [-0.0, 1.78, 10.16], [-13.87, 0.89, 10.16], [0.0, 0.0, 11.8], [0.0, 1.78, 13.46], [-13.87, 0.89, 13.46], [-0.01, 5.33, 15.11], [-0.01, 1.76, 16.72], [-13.86, 0.86, 16.72], [-0.02, 5.29, 18.21], [-1.54, 4.45, 6.9], [-15.41, 3.56, 6.9], [-1.54, 2.67, 8.53], [-1.54, 4.45, 10.16], [-0.0, 3.56, 10.16], [-1.54, 2.67, 11.8], [-1.54, 4.45, 13.46], [0.0, 3.56, 13.46], [-1.55, 2.66, 15.11], [-1.55, 4.43, 16.73], [-0.01, 3.53, 16.73], [-1.53, 2.68, 18.39], [-1.43, 1.29, 31.5], [-12.45, 3.96, 31.5], [-15.09, 3.23, 30.42], [-14.2, 0.56, 30.42], [-0.79, 5.05, 30.21], [-13.08, 2.38, 30.21], [-1.4, 1.28, 28.86], [-12.46, 3.94, 28.87], [-15.02, 4.68, 27.98], [-14.26, 2.01, 27.98], [-0.31, 0.93, 26.77], [-13.56, 3.6, 26.76], [-1.31, 2.81, 26.5], [-12.56, 0.15, 26.5], [-14.3, 2.05, 25.29], [-14.98, 4.72, 25.29], [-12.5, 4.04, 24.07], [-1.37, 1.37, 24.07], [-13.54, 0.58, 23.79], [-0.33, 3.25, 23.79], [-14.17, 2.32, 22.69], [-15.12, 4.98, 22.7], [-12.6, 0.23, 21.62], [-1.28, 2.89, 21.61], [-12.66, 1.71, 20.12], [-1.19, 4.38, 20.12], [-14.38, 3.92, 20.35], [-14.89, 1.25, 20.35], [-6.57, 1.29, 31.5], [-2.18, 3.96, 31.5], [-4.81, 3.23, 30.42], [-3.92, 0.56, 30.42], [-5.93, 5.05, 30.21], [-2.81, 2.38, 30.21], [-6.54, 1.28, 28.86], [-2.19, 3.94, 28.87], [-4.75, 4.68, 27.98], [-3.98, 2.01, 27.98], [-5.45, 0.93, 26.77], [-3.29, 3.6, 26.76], [-6.45, 2.81, 26.5], [-2.29, 0.15, 26.5], [-4.03, 2.05, 25.29], [-4.71, 4.72, 25.29], [-2.32, 4.02, 23.99], [-6.46, 1.26, 23.93], [-3.35, 0.49, 23.83], [-5.44, 3.13, 23.94], [-4.01, 2.06, 22.64], [-4.86, 4.68, 22.63], [-2.09, 0.31, 21.49], [-6.55, 2.62, 21.24], [-2.87, 1.71, 20.12], [-5.67, 4.13, 20.18], [-3.57, 3.62, 20.47], [-4.76, 0.81, 20.38], [-11.7, 1.29, 31.5], [-7.31, 3.96, 31.5], [-9.95, 3.23, 30.42], [-9.06, 0.56, 30.42], [-11.06, 5.05, 30.21], [-7.95, 2.38, 30.21], [-11.68, 1.28, 28.86], [-7.32, 3.94, 28.87], [-9.88, 4.68, 27.98], [-9.12, 2.01, 27.98], [-10.58, 0.93, 26.77], [-8.43, 3.6, 26.76], [-11.59, 2.81, 26.5], [-7.42, 0.15, 26.5], [-9.16, 2.05, 25.29], [-9.85, 4.72, 25.29], [-7.42, 3.93, 23.94], [-11.56, 1.35, 23.99], [-8.44, 0.46, 23.93], [-10.53, 3.16, 23.85], [-9.03, 2.01, 22.63], [-9.87, 4.73, 22.64], [-7.33, 5.29, 21.24], [-11.79, 3.0, 21.48], [-8.22, 1.46, 20.18], [-11.0, 4.37, 20.1], [-9.11, 3.48, 20.38], [-10.32, 0.95, 20.46]], "relaxed_positions_A": [[-12.33, 1.78, 6.9], [-10.79, 0.89, 6.9], [-12.33, 5.34, 8.53], [-12.33, 1.78, 10.16], [-10.79, 0.89, 10.16], [-12.33, 0.0, 11.8], [-12.33, 1.78, 13.46], [-10.79, 0.89, 13.46], [-12.32, 5.33, 15.09], [-12.31, 1.76, 16.75], [-10.79, 0.89, 16.82], [-12.34, 0.02, 18.45], [-13.87, 4.45, 6.9], [-12.33, 3.56, 6.9], [-13.87, 2.67, 8.53], [-13.87, 4.45, 10.16], [-12.33, 3.56, 10.16], [-13.87, 2.67, 11.8], [-13.87, 4.45, 13.46], [-12.33, 3.56, 13.46], [-13.86, 2.66, 15.1], [-13.85, 4.43, 16.74], [-12.32, 3.56, 16.78], [-13.87, 2.61, 18.21], [-9.24, 1.78, 6.9], [-7.7, 0.89, 6.9], [-9.25, 5.34, 8.53], [-9.25, 1.78, 10.16], [-7.71, 0.89, 10.16], [-9.25, 0.0, 11.8], [-9.25, 1.78, 13.46], [-7.7, 0.89, 13.46], [-9.25, 0.01, 15.12], [-9.26, 1.8, 16.81], [-7.71, 0.92, 16.74], [-9.2, 5.34, 18.3], [-10.78, 4.45, 6.9], [-9.24, 3.56, 6.9], [-10.79, 2.67, 8.53], [-10.79, 4.45, 10.16], [-9.25, 3.56, 10.16], [-10.79, 2.67, 11.8], [-10.79, 4.45, 13.46], [-9.25, 3.56, 13.46], [-10.78, 2.67, 15.11], [-10.8, 4.46, 16.79], [-9.26, 3.56, 16.79], [-10.87, 2.72, 18.42], [-6.16, 1.78, 6.9], [-4.62, 0.89, 6.9], [-6.16, 5.34, 8.53], [-6.16, 1.78, 10.16], [-4.62, 0.89, 10.16], [-6.16, 0.0, 11.8], [-6.16, 1.78, 13.46], [-4.62, 0.89, 13.46], [-6.16, 0.01, 15.1], [-6.16, 1.79, 16.74], [-4.61, 0.89, 16.79], [-6.21, 0.02, 18.31], [-7.7, 4.45, 6.9], [-6.16, 3.56, 6.9], [-7.7, 2.67, 8.53], [-7.71, 4.45, 10.16], [-6.16, 3.56, 10.16], [-7.7, 2.67, 11.8], [-7.7, 4.45, 13.46], [-6.16, 3.56, 13.46], [-7.71, 2.68, 15.1], [-7.7, 4.46, 16.74], [-6.16, 3.59, 16.74], [-7.66, 2.69, 18.31], [-3.08, 1.78, 6.9], [-1.54, 0.89, 6.9], [-3.08, 5.34, 8.53], [-3.08, 1.78, 10.16], [-1.54, 0.89, 10.16], [-3.08, 0.0, 11.8], [-3.08, 1.78, 13.46], [-1.54, 0.89, 13.46], [-3.08, 0.0, 15.11], [-3.07, 1.79, 16.79], [-1.55, 0.89, 16.78], [-3.0, 0.05, 18.42], [-4.62, 4.45, 6.9], [-3.08, 3.56, 6.9], [-4.62, 2.67, 8.53], [-4.62, 4.45, 10.16], [-3.08, 3.56, 10.16], [-4.62, 2.67, 11.8], [-4.62, 4.45, 13.46], [-3.08, 3.56, 13.46], [-4.62, 2.68, 15.11], [-4.61, 4.47, 16.81], [-3.08, 3.56, 16.82], [-4.67, 2.67, 18.3], [-15.41, 1.78, 6.9], [-13.87, 0.89, 6.9], [-15.41, 5.34, 8.53], [-0.0, 1.78, 10.16], [-13.87, 0.89, 10.16], [0.0, 0.0, 11.8], [0.0, 1.78, 13.46], [-13.87, 0.89, 13.46], [-0.0, 5.33, 15.1], [-0.01, 1.76, 16.74], [-13.85, 0.86, 16.73], [-0.0, 5.28, 18.21], [-1.54, 4.45, 6.9], [-15.41, 3.56, 6.9], [-1.54, 2.67, 8.53], [-1.54, 4.45, 10.16], [-0.0, 3.56, 10.16], [-1.54, 2.67, 11.8], [-1.54, 4.45, 13.46], [0.0, 3.56, 13.46], [-1.55, 2.66, 15.09], [-1.56, 4.43, 16.75], [-0.02, 3.53, 16.73], [-1.53, 2.69, 18.45], [-1.43, 1.3, 31.54], [-12.45, 3.96, 31.55], [-15.09, 3.23, 30.46], [-14.2, 0.56, 30.46], [-0.79, 5.06, 30.26], [-13.08, 2.39, 30.26], [-1.4, 1.28, 28.91], [-12.46, 3.95, 28.91], [-15.02, 4.69, 28.03], [-14.25, 2.02, 28.03], [-0.31, 0.94, 26.81], [-13.56, 3.61, 26.8], [-1.31, 2.82, 26.54], [-12.56, 0.15, 26.54], [-14.3, 2.05, 25.33], [-14.98, 4.72, 25.34], [-12.51, 4.03, 24.09], [-1.37, 1.37, 24.08], [-13.56, 0.57, 23.85], [-0.31, 3.24, 23.86], [-14.21, 2.26, 22.72], [-15.08, 4.93, 22.72], [-12.55, 0.25, 21.57], [-1.33, 2.92, 21.56], [-12.88, 1.77, 20.18], [-0.99, 4.45, 20.18], [-14.26, 3.87, 20.38], [-15.02, 1.21, 20.38], [-6.57, 1.3, 31.54], [-2.18, 3.96, 31.55], [-4.81, 3.23, 30.46], [-3.92, 0.56, 30.46], [-5.93, 5.06, 30.26], [-2.81, 2.39, 30.26], [-6.54, 1.28, 28.91], [-2.19, 3.95, 28.91], [-4.75, 4.69, 28.03], [-3.98, 2.02, 28.03], [-5.45, 0.94, 26.81], [-3.29, 3.61, 26.8], [-6.45, 2.82, 26.54], [-2.29, 0.15, 26.54], [-4.03, 2.05, 25.33], [-4.71, 4.72, 25.34], [-2.3, 4.01, 24.03], [-6.46, 1.25, 24.01], [-3.35, 0.49, 23.89], [-5.44, 3.13, 23.99], [-4.01, 2.07, 22.69], [-4.84, 4.68, 22.69], [-2.11, 0.3, 21.52], [-6.59, 2.56, 21.31], [-2.88, 1.73, 20.14], [-5.78, 4.05, 20.14], [-3.66, 3.66, 20.47], [-4.78, 0.81, 20.41], [-11.7, 1.3, 31.54], [-7.31, 3.96, 31.55], [-9.95, 3.23, 30.46], [-9.06, 0.56, 30.46], [-11.06, 5.06, 30.26], [-7.95, 2.39, 30.26], [-11.68, 1.28, 28.91], [-7.32, 3.95, 28.91], [-9.88, 4.69, 28.03], [-9.12, 2.02, 28.03], [-10.58, 0.94, 26.81], [-8.43, 3.61, 26.8], [-11.58, 2.82, 26.54], [-7.42, 0.15, 26.54], [-9.16, 2.05, 25.33], [-9.85, 4.72, 25.34], [-7.41, 3.92, 24.01], [-11.58, 1.34, 24.04], [-8.43, 0.46, 23.99], [-10.53, 3.16, 23.89], [-9.04, 2.01, 22.69], [-9.86, 4.73, 22.69], [-7.28, 5.23, 21.3], [-11.77, 2.97, 21.52], [-8.11, 1.39, 20.15], [-10.99, 4.4, 20.14], [-9.09, 3.48, 20.41], [-10.22, 0.99, 20.47]], "largest_force_eV_per_A": 0.077}, "run_times": ["structure search with the learned potential PET-MAD and D3 (204 atoms): 493 s on 16 vCPUs (AMD EPYC).", "r²SCAN+rVV10 relaxation of a slab in our DFT code, 7 runs (84 to 204 atoms): 107 to 1,710 s each on 16 vCPUs (Intel Xeon).", "r²SCAN+rVV10 single point of a slab in our DFT code, 7 runs (84 to 204 atoms): 102 to 898 s each on 16 vCPUs (AMD EPYC, Intel Xeon)."]}